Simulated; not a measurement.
{"formula": "Ba2PdAu3Sb4", "space_group": "P-4m2", "property": "electric field gradients and quadrupole couplings", "method": {"name": "r²SCAN+rVV10", "program": "our DFT code", "known_error": "These runs use's own PAW data, which differ from the ground state's."}, "notes": ["The gradients are for atoms at rest. Vzz is the tensor's principal value of largest size. A coupling is the size of eQVzz/h, for the isotope's tabulated quadrupole moment Q (Stone, IAEA, INDC(NDS)-0833, 2021). A site's number counts its element's sites in the structure's order.", "Spin–orbit coupling is left out, which can move the gradients at and beside Au and Sb. In our tests it moved some heavy elements' by next to nothing, and Bi's in Bi₂Se₃ by over half."], "caution": "Some of these results are doubtful; see the notes after them.", "values": {"sites": {"Ba": {"Vzz_1e21_V_per_m2": -1.38, "asymmetry": 0.99, "isotope": "137Ba", "quadrupole_coupling_size_MHz": 7.9, "highest_NQR_line_MHz": 4.54}, "Pd": {"Vzz_1e21_V_per_m2": -0.51, "asymmetry": 0.0, "isotope": "105Pd", "quadrupole_coupling_size_MHz": 8.22, "highest_NQR_line_MHz": 2.47}, "Au1": {"Vzz_1e21_V_per_m2": -2.06, "asymmetry": 0.0, "Vzz_axis": "along c", "isotope": "197Au", "quadrupole_coupling_size_MHz": 27.2, "highest_NQR_line_MHz": 13.6}, "Au2": {"Vzz_1e21_V_per_m2": -8.12, "asymmetry": 0.04, "Vzz_axis": "along c (towards a neighbouring Sb)", "isotope": "197Au", "quadrupole_coupling_size_MHz": 107, "highest_NQR_line_MHz": 53.7}, "Sb1": {"Vzz_1e21_V_per_m2": -23.6, "asymmetry": 0.0, "isotope": "121Sb", "quadrupole_coupling_size_MHz": 310, "highest_NQR_line_MHz": 92.9}, "Sb2": {"Vzz_1e21_V_per_m2": -23.6, "asymmetry": 0.0, "isotope": "121Sb", "quadrupole_coupling_size_MHz": 309, "highest_NQR_line_MHz": 92.8}, "Sb3": {"Vzz_1e21_V_per_m2": -9.28, "asymmetry": 0.22, "isotope": "121Sb", "quadrupole_coupling_size_MHz": 122, "highest_NQR_line_MHz": 36.2}}}, "structure": {"cell": {"a": 4.837, "c": 11.035}, "sites": [["Ba", "2g", 0, 0.5, 0.2414], ["Pd", "1a", 0, 0, 0], ["Au", "1b", 0.5, 0.5, 0], ["Au", "2g", 0, 0.5, 0.6333], ["Sb", "1c", 0.5, 0.5, 0.5], ["Sb", "1d", 0, 0, 0.5], ["Sb", "2g", 0, 0.5, 0.8785]], "relaxed_in": "r²SCAN+rVV10", "starting_structure": "a calculated one from the Alexandria database"}, "ground_state": {"method": "r²SCAN+rVV10", "program": "our DFT code", "energy_above_hull_meV_per_atom": 39, "magnetic_order": "none"}, "notes_on_the_results": {"notes": ["At Au1, a coarser mesh of k-points changes the gradient by 11%.", "By Löwdin's projections in our DFT code, Au1's d orbitals hold 9.67 electrons, and dxy + dx²−y² − (dxz + dyz)/2 − dz² is +0.01, with z along the axis of Vzz; Au2's d orbitals hold 9.63 electrons, and dxy + dx²−y² − (dxz + dyz)/2 − dz² is 0.00, with z along the axis of Vzz. These counts move charge from anions to cations, so they compare only between sites with like neighbours, and to about 0.03 electron. A positive imbalance makes Vzz more positive, but uneven p orbitals, which aren't counted, often outweigh it.", "The gradient at Pd is what is left of large parts that cancel. In our repeats of gradients over 0.3 × 10²¹ V/m² that passed our other checks, our DFT code's and VASP's sizes differed by over a quarter at 3 of 36 sites of Pd.", "The gradient at Au1 and Au2 is less sure than the known error says. Those of linear gold(I) were 11 to 38% too small, and those of square-planar gold(III) up to 1.9 mm/s off, most of all where the measured one is near zero.", "At Ba, Pd, Sb1, Sb2 and Sb3, a coarser mesh of k-points may change the gradient by up to a quarter, or by 0.04 × 10²¹ V/m² where it is small.", "Where the asymmetry is near 1, Vzz's sign and axis say little."]}, "run_times": {"this_property": ["Our DFT code, r²SCAN+rVV10 single point with electric field gradients (10 atoms, 1,440 k-points): 2.2 min on 4 vCPUs (Intel Xeon).", "Our DFT code, r²SCAN+rVV10 single point with electric field gradients on a coarser k-mesh as a check (10 atoms, 726 k-points): 58 s on 4 vCPUs (Intel Xeon).", "Our DFT code, r²SCAN+rVV10 single point (10 atoms, 384 k-points): 98 s on 4 vCPUs (Intel Xeon).", "Together these used 19 vCPU-minutes."]}}